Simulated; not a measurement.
{"formula": "Cs3U2O6(PO4)", "space_group": "C2/c", "property": "surface energy and band edges", "of": {"face": "(1 1 0)", "terminations": ["half a plane of O, with O at 0.24 Å and OP at 0.34 Å beneath it as cut", "half a plane of O, with O at 0.19 Å and O at 1.04 Å beneath it as cut"]}, "method": {"name": "r²SCAN on a slab", "program": "dft"}, "notes": ["The cut leaves half of one plane on each side, and a face that ends in a whole plane can have very different values.", "The cut breaks 17.8 Cs–O (3.00 to 3.72 Å), 1.1 P–O (1.55 Å) and 1.1 U–O (2.14 to 2.16 Å) bonds per nm², for the two new faces together.", "The slab's two sides differ, so its energy and stress are their means, and any pair of numbers is in the order of the terminations.", "The slab is bare and stoichiometric. A learned potential (PET-OMat) chose its cut.", "The values leave out spin–orbit coupling.", "The remaining notes are on the crystal's structure and ground state.", "Where empty 5f levels set the gap, that in r²SCAN can be far narrower than a hybrid functional's, and we haven't tested it against measurement.", "With spin–orbit coupling a gap in r²SCAN is usually too narrow, so it needn't be nearer the real one than the gap without."], "caution": "Some of these results are doubtful; see the notes after them.", "structure": {"cell": {"a": 13.662, "b": 8.174, "c": 12.469, "beta": 114.49}, "sites": [["Cs", "4a", 0, 0, 0], ["Cs", "8f", 0.2027, 0.2117, 0.3179], ["U", "4b", 0, 0.5, 0], ["U", "4c", 0.25, 0.25, 0], ["P", "4e", 0, 0.737, 0.25], ["O", "8f", 0.0422, 0.3683, 0.676], ["O", "8f", 0.0695, 0.3331, 0.4577], ["O", "8f", 0.0936, 0.1546, 0.8334], ["O", "8f", 0.1477, 0.3606, 0.0708], ["O", "8f", 0.2427, 0.057, 0.0735]], "relaxed_in": "r²SCAN", "starting_structure": "a calculated one from the Materials Project", "slab": {"atoms": 192, "thickness_A": 20.5, "surface_cell": {"a": 12.17, "b": 15.92, "gamma": 73.2}}}, "values": {"mean_surface_energy_J_per_m2": null, "ionisation_energy_eV": null, "electron_affinity_eV": null}, "ground_state": {"method": "r²SCAN", "program": "dft", "energy_above_hull_meV_per_atom": 0, "magnetic_order": "none"}, "notes_on_the_results": {"notes": ["As cut, the slab has an electric field inside, from a polar cut or from charge that passes between its sides, and it wasn't relaxed. Another termination of this face needn't have one. Such a field tilts a slab's levels, and makes its energy depend on its thickness. So its figures are unreliable, and none is given as a value."], "on_the_method": {"known_error": "None applies, since it gives no value."}}, "run_times": {"this_property": ["The learned potential PET-OMat, first guess at the structure, which DFT may not use (32 atoms): 11 s on 4 vCPUs (AMD EPYC).", "The learned potential PET-OMat, screening and relaxations of candidate slabs, 5 runs (at most 128 atoms): from 2.2 min (1 face) to 17 min (13 faces) on 16 vCPUs (Intel Xeon), summing to 36 min.", "r²SCAN single point, 30 runs: from 12 s (32 atoms, 3×3×3 k-mesh) to 6.8 min (96 atoms, 35 k-points, cell with vacuum) on 16 vCPUs (AMD EPYC), summing to 69 min.", "r²SCAN single point, 3 runs (32 atoms, 24 k-points): 29 to 46 s each on 4 vCPUs, summing to 1.8 min.", "r²SCAN single point, 2 runs (192 atoms, 20 k-points, cell with vacuum): 12 to 13 min each on 32 vCPUs (AMD EPYC).", "r²SCAN relaxation in a fixed cell, 4 runs (4 k-points, cell with vacuum): from 60 s (64 atoms, 7 steps) to 7.4 min (192 atoms, 7 steps) on 16 vCPUs (AMD EPYC), summing to 14 min.", "r²SCAN single point with band energies, 2 runs (bands at 14 k-points, cell with vacuum): 2.0 min (96 atoms, 6 k-points) and 9.3 min (192 atoms, 4 k-points) on 16 vCPUs (AMD EPYC).", "r²SCAN single point with band energies, 2 runs (32 atoms, bands at 1 k-point): 17 s (15 k-points) and 20 s (18 k-points) on 4 vCPUs (AMD EPYC).", "HSE06 single point with band energies (32 atoms, 18 k-points, bands at 5 k-points): 3.8 min on 32 vCPUs (AMD EPYC).", "HSE06 single point (64 atoms, 2 k-points, cell with vacuum): 13 min on 16 vCPUs (AMD EPYC).", "HSE06 single point, out of memory (128 atoms, 4 k-points, cell with vacuum): 23 s on 16 vCPUs (AMD EPYC).", "Together these used 54 vCPU-hours.", "These runs were for 8 cuts of its faces together."]}}